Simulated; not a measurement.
{"formula": "CaLaPtGe2", "space_group": "C2/m", "property": "orbital make-up of the electronic states", "method": {"name": "r²SCAN, with Löwdin's projections of the states", "program": "our DFT code", "known_error": "In our tests on 61 crystals, our DFT code and VASP agreed within 0.05 eV on a centre and 1 point on a share nine times in ten, but another choice of orbitals often changes a share by 10 to 60% of itself, and typically moves a centre by 0.1 eV, or by 0.3 for an early metal's d and 0.7 for a metal's p."}, "notes": ["Our DFT code projects the states on free atoms' orbitals, made orthogonal by Löwdin's method, and our own script averages over energy, so counts and shares are approximate.", "A shell's centre is the mean energy of the middle 80% of its filled states, over all its element's atoms, and its marks are the means around their 10% and 90% points. Its count includes its share of the bonds, so a formally empty shell has one too.", "Energies are from the Fermi level, and states are counted down to −12 eV, or −17 for La 5d, Ge 4s and Ge 4p. A shell may have gaps between its marks, so its centre is a mean and needn't be a level. Weight in a distant band can pull a mark far out, and the centre too.", "Densities of states are of both spins, and are converged to about 5%, except beside narrow peaks and in dips. Those at the Fermi level are averaged over about 0.1 eV, so beside a steep edge they take in its tail.", "The rest of the states lies in shells that aren't named, such as most elements' outer s, or in no orbital, as between the atoms. Most metals' empty p shells aren't projected on, so their neighbours' counts and shares take in part of that weight.", "The empty d shell of Ca is projected on for the shares, and not for the counts.", "The d shells of Ca and La are wide enough to take in part of the neighbours' states, so their weight in the filled states and at the Fermi level can be too high.", "The f shell of La is empty in the free atom, so its count is mixed in from other states, and its weight in the filled states and at the Fermi level depends much on the projection.", "These states are calculated without spin–orbit coupling, which would split Pt 5d."], "caution": "The crystal's structure or ground state is in some doubt; see the notes after the results.", "values": {"filled_shells": {"La 5d": {"electrons_per_atom": 2.0, "centre_eV": -2.47, "lower_mark_eV": -7.3, "upper_mark_eV": -0.3}, "La 4f": {"electrons_per_atom": 0.2, "centre_eV": -1.71, "lower_mark_eV": -4.7, "upper_mark_eV": -0.2}, "Pt 5d": {"electrons_per_atom": 9.0, "centre_eV": -3.35, "lower_mark_eV": -4.5, "upper_mark_eV": -1.8}, "Ge 4s": {"electrons_per_atom": 1.4, "centre_eV": -8.44, "lower_mark_eV": -10.0, "upper_mark_eV": -4.0}, "Ge 4p": {"electrons_per_atom": 3.2, "centre_eV": -2.35, "lower_mark_eV": -5.4, "upper_mark_eV": -0.4}}, "states_at_the_fermi_level_per_eV_per_atom": 0.43, "mean_states_per_eV_per_atom_in_ranges_from_the_fermi_level": {"−1.5 to 0 eV": 0.63, "−0.3 to 0 eV": 0.59, "0 to 0.3 eV": 0.3, "0 to 1.5 eV": 0.44}, "shares_at_the_fermi_level_percent": {"Ge 4p": 39, "La 5d": 25, "Pt 5d": 13, "Ca 3d": 11, "La 4f": 3, "Ge 4s": 1, "the rest": 7}, "states_at_the_fermi_level_per_eV_per_atom_of_its_element": {"Ca 3d": 0.24, "La 5d": 0.54, "La 4f": 0.073, "Pt 5d": 0.29, "Ge 4s": 0.012, "Ge 4p": 0.42}}, "structure": {"cell": {"a": 11.084, "b": 4.356, "c": 11.511, "beta": 121.44}, "sites": [["Ca", "4i", 0.1958, 0, 0.1017], ["La", "4i", 0.0548, 0, 0.3469], ["Pt", "4i", 0.25, 0, 0.6874], ["Ge", "4i", 0.3712, 0, 0.4159], ["Ge", "4i", 0.4964, 0, 0.1105]], "relaxed_in": "r²SCAN", "starting_structure": "a calculated one from the Open Quantum Materials Database"}, "ground_state": {"method": "r²SCAN", "program": "our DFT code", "energy_above_hull_meV_per_atom": 0, "magnetic_order": "none"}, "notes_on_the_results": {"notes": ["Within 1.5 eV of the Fermi level the density of states, per eV and atom and averaged over about 0.1 eV, is highest (0.76) at −1.45 eV. It stays above half of that from −1.98 to +0.08 eV, which reaches beyond those 1.5 eV. Within 1.5 eV of the Fermi level it is lowest (0.26) at +0.55 eV.", "The remaining notes are on the crystal's structure and ground state.", "The crystal's relaxation moved far from the starting structure."]}, "run_times": {"this_property": ["Our DFT code, r²SCAN single point with density of states, 2 runs (10 atoms, 9×9×9 k-mesh, 17×17×17 k-mesh for the density of states): 2.0 to 2.1 min each on 16 vCPUs (AMD EPYC).", "Of these, the runs added for the analysis of the shells (methods run: r²SCAN) used 32 vCPU-minutes.", "Of these, the runs added for the analysis of the Fermi level (methods run: r²SCAN) used 34 vCPU-minutes.", "A calculation may also rest on runs that weren't added for it."]}}